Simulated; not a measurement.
{"formula": "C8H2Mn2O6", "space_group": "R-3", "property": "relaxed structure and formation energy", "method": {"name": "r²SCAN+rVV10", "program": "dft", "known_error": "On molecular and organic crystals with hydrogen in our tests, none with a Hubbard U, it put 14 formation energies 0.1 eV per atom below their measured enthalpies, and made volumes 5% too small, on average. Its competing phases and elements may have used any of our builds. Put on one zero, their energies agreed within 0.13 meV per atom in nine of ten, but about one magnetic run in fifty ended in another state."}, "notes": ["The hull is built from a list of measured and predicted phases of these elements, in the same method. Most of those were relaxed by a learned potential and then loosely by DFT, which in a few left the potential's cell as it was.", "In our tests the cohesive energies of 22 transition metals missed by 0.4 eV per atom on average, and a compound carries its elements' errors in proportion.", "An organic compound can lie far above the hull and still keep, since its bonds change only over high barriers.", "The groups are judged by their atoms' distances, and leave out bonds to metals.", "A label such as C1 counts that element's sites, in the structure's order.", "The formation energy is relative to antiferromagnetic δ-Mn (lower in r²SCAN+rVV10 than its usual form), H₂ molecules, graphite and O₂ molecules.", "Our list of phases has no other structure of this formula, so none was compared.", "Its gap is called direct or indirect in the zone of the magnetic cell, which is twice as large as the crystal's primitive cell and folds its bands.", "Without a U, the gap in r²SCAN+rVV10 of a compound with moments on an open d shell can be several times too narrow.", "r²SCAN+rVV10 can choose the wrong magnetic order, or give one to a crystal that really has none."], "structure": {"cell": {"a": 26.201, "c": 7.004}, "sites": [["Mn", "18f", 0.0276, 0.3822, 0.3642], ["H", "18f", 0.0287, 0.5254, 0.6638], ["C", "18f", 0.0067, 0.4605, 0.8815], ["C", "18f", 0.0099, 0.5548, 0.9243], ["C", "18f", 0.016, 0.4222, 0.748], ["C", "18f", 0.016, 0.5144, 0.8118], ["O", "18f", 0.0082, 0.3728, 0.8105], ["O", "18f", 0.0203, 0.6057, 0.8445], ["O", "18f", 0.0312, 0.4383, 0.5779]], "relaxed_in": "r²SCAN+rVV10", "before_relaxation": {"source": "a measured one from the Crystallography Open Database", "space_group": "R-3", "cell": {"a": 26.333, "c": 7.048}, "sites": [["Mn", "18f", 0.0248, 0.3854, 0.3576], ["H", "18f", 0.0266, 0.5254, 0.6768], ["C", "18f", 0.0044, 0.4612, 0.8785], ["C", "18f", 0.011, 0.5552, 0.9219], ["C", "18f", 0.0147, 0.4226, 0.7466], ["C", "18f", 0.019, 0.5174, 0.815], ["O", "18f", 0.0053, 0.3732, 0.8063], ["O", "18f", 0.0211, 0.6078, 0.8475], ["O", "18f", 0.0334, 0.4385, 0.5754]]}}, "values": {"formation_energy_eV_per_atom": -0.768, "energy_above_hull_meV_per_atom": 270, "cohesive_energy_eV_per_atom": 5.79, "band_gap_eV": 1.73, "gap_is_direct": true, "least_direct_gap_eV": 1.73, "density_g_per_cm3": 1.09, "volume_Å3_per_atom": 25.7, "magnetic_order": "antiferromagnetic", "kind_of_order_is_decided_in_this_method": true, "net_moment_μB_per_formula_unit": 0.0, "covalent_groups_of_non_metals_per_formula_unit": {"C8H2O6": 1}, "dimensions_of_bonding": 3, "is_polar": false, "nearest_neighbours_Å": {"H–C": 1.08, "C–O": 1.26, "C–C": 1.39, "Mn–O": 2.05}, "neighbours": {"Mn": "5 O at 2.05 to 2.18 Å [distorted MnO₅ square pyramid]", "H": "1 C at 1.08 Å", "C1": "3 C (1 at 1.40, 1 at 1.42 and 1 at 1.48 Å)", "C2": "1 O at 1.34 Å and 2 C at 1.39 and 1.42 Å", "C3": "2 O at 1.26 and 1.28 Å (122° apart) and 1 C at 1.48 Å", "C4": "1 H at 1.08 Å and 2 C at 1.39 and 1.40 Å (C–C–C 123°)", "O1 and O2": "1 C at 1.28 to 1.34 Å and 2 Mn at 2.05 to 2.18 Å", "O3": "1 C at 1.26 Å and 1 Mn at 2.07 Å (C–O–Mn 123°)"}, "shortest_distances_of_other_pairs_Å": {"Mn–Mn": 3.03}, "lowest_mixture_of_other_formulas": [{"formula": "MnCO3", "space_group": "R-3c", "share_of_atoms": 0.37, "formation_energy_eV_per_atom": -1.782, "structure_is_from": "the Materials Project"}, {"formula": "C", "share_of_atoms": 0.37}, {"formula": "MnO(OH)", "space_group": "P2_1/c", "share_of_atoms": 0.148, "formation_energy_eV_per_atom": -1.754, "structure_is_from": "the Materials Project"}, {"formula": "H2O", "space_group": "R-3", "share_of_atoms": 0.111, "formation_energy_eV_per_atom": -1.067, "structure_is_from": "the Materials Project"}], "energy_above_that_mixture_meV_per_atom": 270}, "measured": ["Measured at 10 K: a = 26.333 Å and c = 7.048 Å (Queen et al., Chem. Sci., 2014; COD 1517473). The relaxed volume is 1.6% smaller. In the measured cell, the relaxed fractional coordinates put every atom within 0.15 Å of its measured place."], "notes_on_the_results": {"notes": ["DFT reaches this structure both by itself and after a learned potential has taken the relaxation's first steps. No distortion of lower symmetry was looked for, except any that an order of spins or orbitals brings, so the crystal may be unstable against one.", "Through its 5 O, Mn shares edges with 2 Mn. That count leaves out C."]}, "run_times": {"relaxation_and_ground_state": ["The learned potential PET-OMat, first guess at the structure, which DFT may not use (54 atoms): 14 s on 4 vCPUs (AMD EPYC).", "r²SCAN+rVV10 single point, 17 runs (spin-polarised): from 15 s (54 atoms, 7 k-points, light settings) to 64 s (108 atoms, 3×3×3 k-mesh) on 16 vCPUs (AMD EPYC), summing to 7.7 min.", "r²SCAN+rVV10 relaxation, 3 runs (spin-polarised): from 27 s (54 atoms, 5 k-points, 7 steps) to 89 s (108 atoms, 4 k-points, 9 steps) on 16 vCPUs (AMD EPYC), summing to 2.8 min.", "r²SCAN+rVV10 single point with band energies, 2 runs (108 atoms, 3×3×3 k-mesh, spin-polarised): 73 s (bands at 3 k-points) and 3.1 min (bands at 30 k-points) on 16 vCPUs (AMD EPYC).", "Together these used 4.0 vCPU-hours."]}}